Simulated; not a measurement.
{"formula": "TaIr3", "space_group": "Pm-3m", "property": "vacancy", "of": {"defect": "Ir vacancy", "charge": 0}, "method": {"name": "r²SCAN supercell, relaxed in a fixed cell", "program": "dft", "known_error": "In 25 pure metals the vacancy's energy was 0.3 eV from the measured one on average and up to 1.1 eV off; no alloy or metallic compound was checked, and of magnetic compounds only two oxides, whose O vacancies were 0.3 and 0.9 eV too high."}, "notes": ["It is in a supercell of 48 atoms that repeats every 9.5 Å.", "In the compound the chemical potential of Ir is at most its element's, and wherever it is lower, the vacancy costs less by as much.", "The values leave out spin–orbit coupling."], "values": {"formation_energy_with_its_atom_put_in_its_element_eV": 3.27, "the_same_with_no_atom_moved_eV": 3.4, "element_as": "fcc Ir (space group Fm-3m)", "change_of_net_moment_muB": 0.0}, "structure": {"cell": {"a": 3.898}, "sites": [["Ta", "1a", 0, 0, 0], ["Ir", "3c", 0, 0.5, 0.5]], "relaxed_in": "r²SCAN", "starting_structure": "a measured one from the Crystallography Open Database"}, "ground_state": {"method": "r²SCAN", "program": "dft", "energy_above_hull_meV_per_atom": 0, "magnetic_order": "none"}, "notes_on_the_results": {"notes": ["Relaxing moves the nearest atoms: 4 Ta by 0.07 Å inwards on average; 8 Ir by under 0.01 Å on average.", "A learned potential (PET-OMat) gave DFT its first guess, and found no other low minimum by pushing the atoms around this vacancy."]}, "run_times": {"this_property": ["The learned potential PET-OMat, relaxations of a supercell with a vacancy (47 atoms, 1 defect position): 26 s on 16 vCPUs (AMD EPYC).", "r²SCAN relaxation in a fixed cell, 2 runs (3×3×3 k-mesh, 3 steps): 2.4 min (47 atoms) and 4.2 min (48 atoms) on 16 vCPUs (Intel Xeon).", "r²SCAN single point, 4 runs (47 atoms): from 81 s (3×3×3 k-mesh) to 6.3 min (6×6×6 k-mesh) on 16 vCPUs, summing to 14 min.", "r²SCAN single point, 2 runs (4 atoms): 7 s (324 k-points) and 44 s (2,592 k-points) on 4 vCPUs (AMD EPYC).", "Together these used 5.7 vCPU-hours.", "Its runs, timed or not, include those on the perfect crystal, but not any shared ones behind its element's energy."]}}